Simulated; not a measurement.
{"subject": "Diffusion of one P adatom on bare CoSi₂(111), ending in a Si–Co–Si trilayer", "series": ["Adatoms on bare CoSi₂(111), ending in a Si–Co–Si trilayer, in which the adatom changes", "P adatoms on bare faces of compounds and semiconductors, in which the substrate changes"], "substrate": "The cell has Co₂₇Si₅₄ and one adatom, in 11.26 × 11.26 Å at 120°, and is 23.1 Å high. The slab was cut from the bulk crystal, with 3 Si–Co–Si trilayers. The lowest is held at the bulk's places. Its lattice constants are r²SCAN+rVV10's. The clean slab was relaxed in each semilocal method, also from one random shake, which found nothing lower by over 0.02 eV.", "method": {"r²SCAN+rVV10": "Plane-wave PAW in the DFT code, with a cutoff of 510 eV (the middle of a smooth one), 3 × 3 k-points centred on Γ, Gaussian smearing of 0.15 eV extrapolated to zero, and a dipole correction. Sites and saddles were run without spin, unless a test of each found a lower magnetic state. Each site and saddle is converged to 0.03 eV/Å on DFT's own forces, and each saddle's DFT curvature along its path is negative or nearly zero, unless a doubt says otherwise. Forces had an SCF tolerance of 1e-6 eV an atom, which is looser than the default. Each energy had the default, and the program's search for lower electronic states.", "rev-vdW-DF2": "Converged in the same way in the same cell, with a cutoff of 420 eV. Its points began at r²SCAN+rVV10's, and it had no search of its own for other sites or paths.", "RPBE": "Converged in the same way in the same cell, with a cutoff of 420 eV. r²SCAN+rVV10's points didn't give its barriers, so it had a search of its own, from those paths.", "search": "The learned potential PET-OMat-S v1.0.0, corrected to this case's 19 r²SCAN+rVV10 points, proposed the structures. From 7 unlike places it found 3 sites and traced 1 path between sites. Exchange with the surface's atoms isn't covered. Every energy here is DFT's, but which sites a saddle joins, and the stability of each point in other directions, rest on that corrected potential.", "left_out": "The energies have no zero-point or thermal part, and no spin–orbit coupling. The cell is neutral, and the surface has no defects but those named."}, "known_errors": ["Against 87 measured barriers on flat faces, mostly of metals, r²SCAN+rVV10's median error is 26% (0.08 eV), more often too high than too low, which misses our mark of 20%. Between cases that share an adatom or a substrate and differ by over 0.1 eV, it has the right order in 169 of 186 pairs, with a mean error of 47% of the mean difference. The measurements have errors too, and those of different laboratories sometimes differ severalfold. Only 9 of them aren't on metals (Ge(001), Si(001), TiO2(110), graphene), and there the median error is 31% (0.09 eV), or 26% in PBEsol.", "Against 26 measured adsorption energies of metal atoms, nearly all on metals, r²SCAN+rVV10's median error is 26% (0.53 eV; always guessing the measured median gives 15%), and it binds too strongly in 21. That misses our mark of 10%.", "A harder search from other starts, begun on another potential, was made for 19 random cases of this sort (4 slower ones, on the less symmetric faces above all, had not ended, and may do worse). It changed 1 of 18 barriers by over 0.03 eV (+0.12 eV), and 3 more had a value in only one of the searches. Rearranged structures are only met by chance, and it met one over 0.1 eV below the usual search's lowest in 4 of those cases. In one its lowest site was 0.1 eV (3%) lower.", "Thicker or wider slabs of this sort weren't tried with an adatom."], "meanings": "An adsorption energy is from the clean slab and the free atom, and is negative where the atom binds. A barrier for hopping is the highest saddle on the lowest route that was found from the adatom's lowest site to a copy of it, less that site's energy. A structure counts as rearranged, and not as a site, if an atom of the slab has left its place, or if the adatom lies over 2 Å below where it would touch the slab from above (by covalent radii).", "energies_eV": {"barrier for hopping, in the easiest direction": {"r²SCAN+rVV10": 0.335, "rev-vdW-DF2": 0.311, "RPBE": 0.404}, "adsorption energy": {"r²SCAN+rVV10": -4.175, "rev-vdW-DF2": -4.082, "RPBE": -3.697}}, "agreement_between_methods": ["The barrier for hopping spans 0.093 eV among these 3 methods, or 27% of their mean size.", "The adsorption energy spans 0.478 eV among these 3 methods, or 12% of their mean size.", "They agree on the sign of each energy that more than one of them gives."], "rates_per_second": {"about": "At 25, 100, 250 and 400 °C, for crossing one copy of that saddle from the site that its barrier counts from, by transition-state theory with no tunnelling or recrossing. The prefactors haven't been checked against measurements, and an error of 0.1 eV in a barrier changes a rate 49-fold at 25 °C and 5.6-fold at 400 °C.", "hopping, in the easiest direction": {"prefactor": "6.2e12, 7.8e12, 1.1e13, 1.4e13 (assumed to be kT/h, so these rates may be tenfold off or more)", "r²SCAN+rVV10": "1.4e7, 2.3e8, 6.5e9, 4.4e10", "rev-vdW-DF2": "3.4e7, 4.9e8, 1.1e10, 6.6e10", "RPBE": "9.2e5, 2.7e7, 1.4e9, 1.3e10", "fastest_over_slowest": "37, 18, 7.9, 5"}}, "routes_in_r²SCAN+rVV10": {"barrier for hopping, in the easiest direction": "Routes of this height span the whole plane. On the corrected potential one of them has 2 moves, of 1.9 and 1.9 Å, and advances by (1.9, -3.2) Å."}, "sites_and_saddles_in_r²SCAN+rVV10": {"lowest site": {"nearest_neighbours_A": "1 Si at 2.18, 2 Co at 2.38", "height_over_the_clean_slab's_outermost_atom_A": 1.06, "most_displaced_atom_of_the_slab": "Si, by 0.41 Å", "adatom's_Bader_charge_e": -0.66, "adatom's_Hirshfeld_moment_muB": 0.0, "change_in_the_work_function_eV": -0.16, "atoms_around_the_adatom_A": "P 0.00 0.00 0.00; Si 1.72 0.99 -0.91; Co 1.27 -1.22 -1.60; Co -0.42 1.71 -1.60; Si -0.60 -0.35 -2.62; Si -0.58 -2.46 -1.10; Si -2.42 0.73 -1.10; Co -2.45 -1.41 -1.81; Si 3.24 -0.26 -2.52; Si 1.40 2.94 -2.52; Si 3.23 -2.45 -1.08; Si -0.50 4.02 -1.08"}, "saddle of the hop": {"energy_over_the_lowest_site_eV": 0.335, "nearest_neighbours_A": "1 Co at 2.21, 1 Si at 2.31, 1 Si at 2.38", "height_over_the_clean_slab's_outermost_atom_A": 1.32, "most_displaced_atom_of_the_slab": "Co, by 0.12 Å", "adatom's_Bader_charge_e": -0.54, "adatom's_Hirshfeld_moment_muB": 0.0, "change_in_the_work_function_eV": -0.13, "adatom's_rough_share_of_the_motion_along_the_path": 0.71, "atoms_around_the_adatom_A": "P 0.00 0.00 0.00; Co -0.98 -0.63 -1.87; Si -1.06 1.59 -1.31; Si 0.93 -1.77 -1.30; Si 0.90 0.43 -2.85; Co 0.89 2.55 -1.95; Co 2.76 -0.64 -2.00; Si 2.85 1.55 -1.39; Si -2.91 -1.76 -1.33; Si -2.85 0.43 -2.80; Si -0.98 -2.79 -2.79"}, "other site 1": {"energy_over_the_lowest_site_eV": 0.004, "nearest_neighbours_A": "1 Co at 2.26, 3 Si at 2.39", "height_over_the_clean_slab's_outermost_atom_A": 1.19, "most_displaced_atom_of_the_slab": "Co, by 0.40 Å", "adatom's_Bader_charge_e": -0.89, "adatom's_Hirshfeld_moment_muB": 0.0, "change_in_the_work_function_eV": -0.1, "atoms_around_the_adatom_A": "P 0.00 0.00 0.00; Co 0.00 0.00 -2.26; Si -1.80 -1.04 -1.17; Si 1.80 -1.04 -1.17; Si 0.00 2.08 -1.17; Si 0.00 -2.21 -2.69; Si -1.91 1.11 -2.69; Si 1.92 1.11 -2.69; Co -1.87 -3.22 -1.86; Co 3.72 -0.01 -1.86; Co 1.87 -3.22 -1.86; Co -1.85 3.23 -1.86; Co -3.72 -0.01 -1.86; Co 1.85 3.23 -1.86"}, "other site 2": {"energy_over_the_lowest_site_eV": 0.001, "nearest_neighbours_A": "2 Si at 2.49, 1 Si at 2.50, 3 Co at 2.51, 1 Si at 2.54", "height_over_the_clean_slab's_outermost_atom_A": 0.91, "most_displaced_atom_of_the_slab": "Co, by 0.17 Å", "adatom's_Bader_charge_e": -0.39, "adatom's_Hirshfeld_moment_muB": 0.0, "change_in_the_work_function_eV": -0.16, "atoms_around_the_adatom_A": "P 0.00 0.00 0.00; Si -2.02 1.17 -0.89; Si 2.02 1.17 -0.89; Si 0.00 -2.33 -0.88; Co -1.76 -1.02 -1.48; Co 0.00 2.03 -1.48; Co 1.76 -1.02 -1.48; Si 0.00 0.00 -2.54"}}, "in_the_other_searches": {"RPBE": {"lowest site": {"nearest_neighbours_A": "3 Si at 2.52, 3 Co at 2.53, 1 Si at 2.66", "size_of_the_adatom's_moment_muB": 0.0}, "saddle of the easiest hop": {"nearest_neighbours_A": "1 Co at 2.23, 1 Si at 2.33, 1 Si at 2.39", "size_of_the_adatom's_moment_muB": 0.0}}}, "clean_surface": {"work_function_eV": {"r²SCAN+rVV10": 5.36, "rev-vdW-DF2": 5.28, "RPBE": 5.04}}, "free_atom": {"moment_muB": {"r²SCAN+rVV10": 3.0, "rev-vdW-DF2": 3.0, "RPBE": 3.0}}, "run_times": ["r²SCAN+rVV10 relaxation of a clean slab (81 atoms): 831 s on 16 vCPUs (AMD EPYC).", "search for sites and paths on the learned potential PET-OMat-S v1.0.0 (82 atoms): 62 s on 8 vCPUs (Intel Xeon).", "r²SCAN+rVV10 single points that steer the search in the DFT code, 2 runs (82 atoms): 15 to 25 s each on one H100.", "search for sites and paths on the learned potential PET-OMat-S v1.0.0, corrected to the DFT points so far, 5 runs (82 atoms): 88 to 182 s each on 8 vCPUs (AMD EPYC, Intel Xeon).", "r²SCAN+rVV10 points that settle a minimum, and its search for lower states, in the DFT code, 3 runs (82 atoms): 42 to 54 s each on one H100.", "r²SCAN+rVV10 points that settle a saddle, and its search for lower states, in the DFT code (82 atoms): 53 s on one H100.", "r²SCAN+rVV10 single point of a clean slab, with the search for lower states, in the DFT code (81 atoms): 349 s on 16 vCPUs (AMD EPYC).", "r²SCAN+rVV10 states of a free atom in the DFT code (1 atoms): 63 s on 8 vCPUs (AMD EPYC).", "r²SCAN+rVV10 single points for the adatom's vibrations in the DFT code, 2 runs (82 atoms): 29 s each on one H100.", "rev-vdW-DF2 relaxation of a clean slab, 2 runs (81 atoms): 42 to 301 s each on 16 vCPUs (AMD EPYC).", "rev-vdW-DF2 single point of a clean slab, with the search for lower states, in the DFT code (81 atoms): 312 s on 16 vCPUs (AMD EPYC).", "rev-vdW-DF2 states of a free atom in the DFT code (1 atoms): 26 s on 8 vCPUs (AMD EPYC).", "rev-vdW-DF2 points that settle a saddle, and its search for lower states, in the DFT code (82 atoms): 33 s on one H100.", "rev-vdW-DF2 points that settle a minimum, and its search for lower states, in the DFT code, 3 runs (82 atoms): 26 to 34 s each on one H100.", "RPBE relaxation of a clean slab, 2 runs (81 atoms): 31 to 265 s each on 16 vCPUs (AMD EPYC, Intel Xeon).", "RPBE single point of a clean slab, with the search for lower states, in the DFT code (81 atoms): 216 s on 16 vCPUs (AMD EPYC).", "RPBE states of a free atom in the DFT code (1 atoms): 13 s on 8 vCPUs (AMD EPYC).", "RPBE points that settle a saddle, and its search for lower states, in the DFT code (82 atoms): 49 s on one H100.", "RPBE points that settle a minimum, and its search for lower states, in the DFT code, 3 runs (82 atoms): 30 to 34 s each on one H100.", "RPBE single points that steer the search in the DFT code (82 atoms): 11 s on one H100."]}